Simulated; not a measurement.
{"formula": "In7AlAs8", "space_group": "F-43m", "property": "point defect", "of": {"defect": "interstitial In"}, "method": {"name": "r²SCAN+rVV10 supercell at one k-point, searched from several starting structures in PBEsol, corrected for its size, and set against HSE06's band edges", "program": "VASP 6.6.1, with our DFT code for the band edges and the permittivity, and pydefect 0.10.1 for the correction", "known_error": "This sort of defect wasn't checked systematically, but donors' levels deeper than 0.1 eV were 0.4 eV from measured ones on average, and anion vacancies' 0.6 eV; formation energies were 0.5 eV off for Schottky and Frenkel pairs, nearly all in halides, and a like calculation of neutral oxygen vacancies was 0.8 eV off."}, "notes": ["Charges from +3 to +1 were calculated, in a supercell of 64 atoms whose images lie 12.1 Å apart. There, at one mean-value k-point, away from Γ, VASP relaxed 14 defect structures with PBEsol, and then, with r²SCAN+rVV10, the best at each charge that the defect held. A relaxation stops, often at its first step in the second functional, once it is predicted to gain under 4 meV more in the first or 8 meV in the second, and that gain is counted. One that runs out of steps may have up to 50 meV left. The size correction (after Kumagai and Oba) uses a static permittivity of 13.7, from our DFT code's perturbation theory with r²SCAN. That functional gives this crystal a direct gap of only 0.43 eV, so the permittivity is a rough one, from a coarse k-mesh that avoids the points of high symmetry."], "caution": "The crystal's structure or ground state is in some doubt; see the notes after the results.", "structure": {"cell": {"a": 12.055}, "sites": [["In", "4a", 0, 0, 0], ["In", "24g", 0.0007, 0.25, 0.25], ["Al", "4b", 0.5, 0.5, 0.5], ["As", "16e", 0.3804, 0.3804, 0.3804], ["As", "16e", 0.875, 0.875, 0.875]], "relaxed_in": "r²SCAN+rVV10", "starting_structure": "an ordered model of a disordered alloy, made by putting other elements into a structure from the Materials Project or the Crystallography Open Database and relaxing it with the learned potential PET-OMat"}, "values": {"host_band_gap_eV": 0.69, "stable_charges": [3, 2, 1, 0], "further_charges_may_be_stable": true, "transition_levels": [{"charges": "+3/+2", "above_valence_band_eV": 0.47, "below_conduction_band_eV": 0.23}, {"charges": "+2/+1", "above_valence_band_eV": 0.56, "below_conduction_band_eV": 0.13}, {"charges": "+1/0", "above_valence_band_eV": 0.69, "below_conduction_band_eV": 0.0, "kind": "shallow donor"}], "formation_energy_with_fermi_level_at_valence_band_top_eV": {"+3": 0.76, "+2": 1.23, "+1": 1.79, "0": 2.48}, "formation_energy_with_fermi_level_in_mid_gap_eV": 1.8, "growth_for_these_energies": {"favours_the_defect": "most", "chemical_potentials_from_elements_at_0_K_eV": {"In": 0.0}, "in_equilibrium_with": ["the phases into which the crystal would decompose, in its place", "elemental In"]}, "opposite_growth": {"chemical_potentials_from_elements_at_0_K_eV": {"In": -0.72}, "in_equilibrium_with": ["the phases into which the crystal would decompose, in its place", "elemental As", "solid InAlAs₂ from Alexandria"], "adds_to_formation_energy_eV": 0.72}, "unpaired_electrons": {"+3": 0, "+2": 1, "+1": 0}}, "ground_state": {"method": "r²SCAN+rVV10", "program": "our DFT code", "energy_above_hull_meV_per_atom": 8, "magnetic_order": "none"}, "notes_on_the_results": {"notes": ["Aligned by the mean electrostatic potential, HSE06's valence-band top lies 0.15 eV below r²SCAN+rVV10's, and its conduction-band bottom 0.14 eV above r²SCAN+rVV10's, whose gap is 0.40 eV with the supercell's settings. Unless it is said below, a deep level stays put while those edges move, so its depth changes by that edge's shift.", "The level (+1/0) is shallow: no supercell had that charge, and a hydrogen-like model with a calculated band mass of 0.059 free-electron masses binds it by under 0.01 eV.", "At a charge of +3, it has 4 As at 2.60 to 2.74 Å, and one Al atom has moved 3.1 Å away from it. At a charge of +2, with one unpaired electron, it has 4 As at 2.61 to 2.74 Å, and one Al atom has moved 3.0 Å away from it. At a charge of +1, it has 4 As at 2.84 to 2.87 Å and 6 In at 3.08 to 3.15 Å.", "These energies put the crystal 8 meV per atom above its competing phases of other formulas, which is within the functional's error, so it is taken as level with them, which narrows the chemical potentials' range or fixes them.", "At a charge of +2 the defect can capture a hole from the valence-band top, which frees 0.47 eV. Its luminescence isn't settled, since the defect has no clear centre, which the size correction needs for a change of charge with the atoms held, so these numbers are only for information. The atoms then move, and give 0.10 eV to phonons, so the emission peaks at 0.37 eV. By the forces that set off that motion, the phonons' mean energy is 24 meV, and so the Huang–Rhys factor is 4.0. That makes the band 0.11 eV wide at half its height in the cold, and 0.17 eV at 300 K. The two states' parabolas cross 0.36 eV up, which is the classical barrier to capture without light. Any error in HSE06's gap passes into these energies. Stiff modes rule the phonons' mean energy, so the Huang–Rhys factor is a lower bound. In our tests in GaN, this method's emission peaks were 0.15 to 0.9 eV too low.", "No run was made at a charge of 0, so a deeper state there isn't ruled out. No run was made at a negative charge, since the search stops where PBEsol shows no level of the defect's own for more electrons, so such a state isn't ruled out. At charges of +3 and +1, six of the structures began with this In exchanged with a nearby Al, or in a further void, between cations. Low-lying results were relaxed at neighbouring charges too. The promising ones were relaxed with r²SCAN+rVV10 too, and were to count only where they lay over 0.05 eV below the best other structure. In VASP's runs with r²SCAN+rVV10, those led to a lower structure than the rest of the search did, by 0.47 eV at +3 and 0.31 eV at +2. At +3 and +2 this In has taken the place of one Al, and lies 0.18 Å from that site. So the defect is there really In on Al's site, with an interstitial Al 3.22 Å away. At +3 that Al has 4 As at 2.52 to 2.57 Å. No barrier between the forms was calculated, so a higher one may persist, with other levels. Not every stable charge has that form, and a level between two forms holds only in equilibrium, since the atoms have to change places. At +1 two structures with this In as an ordinary interstitial are about equally low, so which of them the defect takes is uncertain. The distortions that might trap a carrier at +3 were sought only on the In and the atoms nearest it, which needn't include the displaced Al. Once this In has the site of one Al, and that atom lies about 4.7 Å away or more, the two are taken as separate defects, and aren't counted here. Those may together cost less.", "Where this defect's charge is +3, an atom has left its site, or a carrier lies some way off, so the defect has no clear centre. The size correction's point charge is then put at whichever of several places, among the defect's parts, makes the correction largest. One point charge describes so extended a defect only roughly, so that energy and its levels are less sure.", "The charge +2 is stable by only 0.05 eV, which is within this method's error, so it may not be stable at all. Each charge's spin was chosen in PBEsol, at a k-point that splits degenerate levels, so a higher one may be the true one. Only its likeliest places were calculated, so a lower one may have been missed. With so narrow a gap in r²SCAN the bands are far from parabolic, so the band mass is rough, and so is a shallow level's depth. Only the nearest neighbours are listed, so longer bonds may be left out.", "The remaining notes are on the crystal's structure and ground state.", "In r²SCAN+rVV10, a gap as narrow as this crystal's is often half the real one, or less."]}, "run_times": {"this_property": ["Our DFT code, r²SCAN single point, 2 runs (16 atoms): 6 s (3×3×3 k-mesh) and 12 s (5×5×5 k-mesh) on 4 vCPUs (AMD EPYC).", "Our DFT code, r²SCAN single point with band energies (16 atoms, 4×4×4 k-mesh, bands at 32 k-points): 15 s on 16 vCPUs (AMD EPYC).", "Our DFT code, r²SCAN single point with band energies, 2 runs (16 atoms, 4×4×4 k-mesh): 10 s (bands at 2 k-points) and 15 s (bands at 4 k-points) on 4 vCPUs (AMD EPYC).", "Our DFT code, HSE06 single point (16 atoms, 4×4×4 k-mesh): 91 s on 16 vCPUs (AMD EPYC).", "Our DFT code, r²SCAN DFPT permittivity and Born charges with their ground state (16 atoms, 3×3×3 k-mesh): 1.9 min on 16 vCPUs (AMD EPYC).", "Our DFT code, r²SCAN DFPT Γ-point phonons with their ground state (16 atoms, 3×3×3 k-mesh): 11 min on 16 vCPUs (AMD EPYC).", "pydefect, finite-size charge corrections, 22 runs: 2 to 6 s each on 4 vCPUs, summing to 61 s.", "Its runs, timed or not, include those on the perfect crystal, and any on an element, but not those behind its hull of competing phases."]}}